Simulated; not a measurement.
{"formula": "SrH2", "space_group": "Pnma", "property": "relaxed structure and ground state", "method": {"name": "r²SCAN+rVV10", "program": "dft", "in_general": "The crystal is relaxed with density functional theory in a plane-wave PAW code, using r²SCAN+rVV10, with spin. That is r²SCAN, a meta-GGA functional, with the nonlocal rVV10 term for dispersion forces. DFT starts from a learned potential's guess (PET-MAD or PET-OMat) where that lies near the starting structure, and from the starting structure too where the guess goes far. A few collinear magnetic orders are tried wherever a moment survives, and the relaxation keeps the starting symmetry unless such an order lowers it. All this is at 0 K, for perfectly ordered crystals, without zero-point energy, spin–orbit coupling or a Hubbard U."}, "structure": {"cell": {"a": 6.311, "b": 3.826, "c": 7.274}, "sites": [["Sr", "4c", 0.2395, 0.25, 0.1122], ["H", "4c", 0.3546, 0.25, 0.4283], ["H", "4c", 0.473, 0.25, 0.8215]], "relaxed_in": "r²SCAN+rVV10", "starting_structure": "a measured one, of the deuterated compound, from the Crystallography Open Database", "before_relaxation": {"space_group": "Pnma", "cell": {"a": 6.361, "b": 3.857, "c": 7.303}, "sites": [["Sr", "4c", 0.2393, 0.25, 0.1105], ["H", "4c", 0.37, 0.25, 0.42], ["H", "4c", 0.45, 0.25, 0.83]]}}, "values": {"volume_Å3_per_atom": 14.64, "density_g_per_cm3": 3.39, "formation_energy_eV_per_atom": -0.687, "cohesive_energy_eV_per_atom": 2.89, "band_gap_eV": 3.59, "least_direct_gap_eV": 4.32, "magnetic_order": "none"}, "measured": ["Measured at 293 K: a = 6.361 Å, b = 3.857 Å and c = 7.303 Å (European Journal of Solid State and Inorganic Chemistry 33, 453, 1996; COD 4030810). That crystal had deuterium in place of hydrogen. The relaxed volume is 2.0% smaller. In the measured cell, the relaxed fractional coordinates put every atom but H within 0.02 Å of its measured place, and every H within 0.16 Å."], "notes_on_the_results": {"notes": ["Relaxed SrH₂: space group Pnma, 12 atoms in the primitive cell, 14.64 Å³ per atom, 3.39 g/cm³", "Neighbours: Sr has 9 H at 2.41 to 2.79 Å. H1 has 4 Sr (3 at 2.41 and 1 at 2.45 Å). H2 has 5 Sr (1 at 2.58, 2 at 2.68 and 2 at 2.79 Å). The shortest Sr–Sr distance is 3.74 Å.", "DFT ends in this structure both from the starting structure and from a learned potential's guess.", "Formation energy: −0.687 eV per atom, from fcc Sr (space group Fm-3m, ferromagnetic in r²SCAN+rVV10, unlike the real metal; the moments lower it by about 8 meV per atom) and H₂ molecules.", "Magnetism: no moments survive from a start with parallel spins.", "Band gap (r²SCAN+rVV10): 3.59 eV, indirect, from Γ to a point near k = (0.46, 0.36, 0). The least direct gap is 4.32 eV, at a point near k = (0, 0, 0.28). Here k is in the reciprocal axes of the conventional cell."]}, "run_times": {"this_calculation": ["r²SCAN+rVV10 single point, 3 runs (12 atoms): from 6 s (54 k-points, spin-polarised) to 7 s (224 k-points) on 4 vCPUs (Intel Xeon), summing to 20 s.", "r²SCAN+rVV10 relaxation, 2 runs (12 atoms): 6 s (45 k-points, 4 steps) and 8 s (54 k-points, 5 steps) on 4 vCPUs (Intel Xeon).", "r²SCAN+rVV10 single point with band energies (12 atoms, 54 k-points, bands at 88 k-points): 5 s on 16 vCPUs (AMD EPYC).", "r²SCAN+rVV10 single point with band energies (12 atoms, 54 k-points, bands at 31 k-points): 5 s on 4 vCPUs (Intel Xeon).", "Together these used 3.9 vCPU-minutes."]}}